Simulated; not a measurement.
{"formula": "ZnIn6Sn", "space_group": "C2/m", "property": "plasma frequency and Fermi velocity", "method": {"name": "r²SCAN", "program": "The DFT code and BoltzTraP2 26.3.1", "known_error": "In our tests on 28 metals, its plasma frequencies missed the measured ones by 13% in the median and were mostly too high, most of all in the magnets Fe and FeSn, at 1.7 and 2.6 times the measured."}, "notes": ["BoltzTraP2 interpolated the bands from 5996 irreducible k-points. The sums over the Fermi surface are at 300 K, without spin–orbit coupling. The plasma frequency is Drude's, unscreened. All electrons are taken to have one mean free path λ, which isn't calculated. Correlations that make electrons heavier are left out.", "The remaining notes are on the crystal's structure and ground state.", "r²SCAN puts grey tin, the reference for Sn, about 0.1 eV per atom too far below white tin, the metal (against the real difference in Mehl et al., arXiv:2010.07168). So a metal's formation energy can be about 0.1 eV too high for each Sn atom, as our fit to measured intermetallics also finds, with a wide scatter. That changes its energy above the hull only where elemental Sn is a competing phase."], "structure": {"cell": {"a": 7.216, "b": 10.721, "c": 6.095, "beta": 120.19}, "sites": [["Zn", "2a", 0, 0, 0], ["In", "4i", 0.4809, 0, 0.2352], ["In", "8j", 0.2328, 0.2384, 0.2441], ["Sn", "2c", 0, 0, 0.5]], "relaxed_in": "r²SCAN", "starting_structure": "a calculated one from the Alexandria database"}, "values": {"plasma_frequency_eV": 8.32, "rms_fermi_velocity_1e5_m_per_s": 12.6, "resistivity_times_mean_free_path_1e-16_ohm_m2": 9.36, "lowest_plasma_frequency_eV": 8.15, "highest_plasma_frequency_eV": 8.55, "resistivity_times_mean_free_path_along_best_axis_1e-16_ohm_m2": 9.08, "resistivity_times_mean_free_path_along_worst_axis_1e-16_ohm_m2": 9.63}, "ground_state": {"method": "r²SCAN", "program": "dft", "energy_above_hull_meV_per_atom": 92, "magnetic_order": "none"}, "notes_on_the_results": {"notes": ["The plasma frequency is 8.55 eV along b, 8.25 at 6° from a and 8.15 at 6° from the normal to the ab plane, with a root mean square of 8.32. On their own k-mesh, these sums have 0.43 states per eV and atom at the Fermi level.", "The resistivity times λ is 9.08 × 10⁻¹⁶ Ω m² along b, 9.38 at 8° from c and 9.63 at 8° from the normal to the bc plane, with a harmonic mean of 9.36."]}, "run_times": {"this_property": ["r²SCAN single point with band energies, 12 runs (8 atoms, 252 k-points): from 10 s (bands at 110 k-points) to 46 s (bands at 1,998 k-points) on 16 vCPUs (AMD EPYC), summing to 4.8 min.", "BoltzTraP2, band interpolation and Boltzmann transport, 4 runs (8 atoms): from 17 s (8 bands, 306 irreducible k-points) to 42 s (8 bands, 2,322 irreducible k-points) on 4 vCPUs (AMD EPYC), summing to 98 s.", "BoltzTraP2, band interpolation and Boltzmann transport (8 atoms, 8 bands, 5,996 irreducible k-points): 4.4 min on 32 vCPUs (AMD EPYC).", "Together these used 3.7 vCPU-hours."]}}